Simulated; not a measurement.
{"formula": "TaWCr2", "space_group": "Fm-3m", "property": "relaxed structure and formation energy", "method": {"name": "r²SCAN", "program": "dft", "known_error": "On alloys and other crystals with few anions or none in our tests, it missed measured formation enthalpies by 0.05 eV per atom and volumes by 1.5% on average. Its competing phases and elements may have used any of our builds. Put on one zero, their energies agreed within 0.13 meV per atom in nine of ten, but about one magnetic run in fifty ended in another state."}, "notes": ["A learned potential took the relaxation's first steps, and DFT finished it. No distortion of lower symmetry was looked for, except any that an order of spins or orbitals brings, so the crystal may be unstable against one.", "The values with spin–orbit coupling rest on a further run, with no atom moved. All the others leave it out.", "The hull is built from a list of measured and predicted phases of these elements, in the same method. Most of those were relaxed by a learned potential and then loosely by DFT, which in a few left the potential's cell as it was.", "In our tests the cohesive energies of 22 transition metals missed by 0.4 eV per atom on average, and a compound carries its elements' errors in proportion.", "The states at the Fermi level are averaged over about 0.1 eV.", "The formation energy is relative to bcc Ta, bcc W and antiferromagnetic bcc Cr.", "Our list of phases has no other structure of this formula, so none was compared.", "r²SCAN puts the magnetic metals Cr, Fe and Co too low in energy beside many of their compounds, so one that has been made can seem unstable, most of all where that element is among its competing phases. In our tests, the formation energies of CoSb, Co₂P, Zr₂Co, HfCo₂, FeGe, FeSi and Cr₃Si lay about 0.1 to 0.2 eV per atom above measured ones, but those of Pt's alloys with Cr or Fe (CrPt₃, FePt, FePt₃ and Fe₃Pt) lay about as far below."], "structure": {"cell": {"a": 6.087}, "sites": [["Ta", "4a", 0, 0, 0], ["W", "4b", 0.5, 0.5, 0.5], ["Cr", "8c", 0.25, 0.25, 0.25]], "relaxed_in": "r²SCAN", "before_relaxation": {"source": "a calculated one from the Alexandria database", "space_group": "Fm-3m", "cell": {"a": 6.125}, "sites": [["Ta", "4a", 0, 0, 0], ["W", "4b", 0.5, 0.5, 0.5], ["Cr", "8c", 0.25, 0.25, 0.25]]}}, "values": {"formation_energy_eV_per_atom": 0.088, "energy_above_hull_meV_per_atom": 142, "cohesive_energy_eV_per_atom": 5.64, "band_gap_eV": 0.0, "states_at_fermi_level_per_eV_per_atom": 0.57, "unenhanced_sommerfeld_coefficient_mJ_per_K2_per_mol_of_atoms": 1.35, "density_g_per_cm3": 13.81, "volume_Å3_per_atom": 14.1, "magnetic_order": "none", "list_of_orders": [{"order": "parallel spins (0.2 μB on Cr)", "energy_meV_per_magnetic_atom": -0.9}, {"order": "no moments", "energy_meV_per_magnetic_atom": 0}], "formation_energy_with_spin_orbit_eV_per_atom": 0.084, "band_gap_with_spin_orbit_eV": 0.0, "states_at_fermi_level_with_spin_orbit_per_eV_per_atom": 0.53, "dimensions_of_bonding": 3, "is_polar": false, "nearest_neighbours_Å": {"Ta–Cr": 2.64, "W–Cr": 2.64}, "neighbours": {"Ta": "8 Cr at 2.64 Å and 6 W at 3.04 Å", "W": "8 Cr at 2.64 Å and 6 Ta at 3.04 Å", "Cr": "4 W at 2.64 Å, 4 Ta at 2.64 Å and 6 Cr at 3.04 Å"}, "lowest_mixture_of_other_formulas": [{"formula": "TaW", "space_group": "Imma", "share_of_atoms": 0.5, "formation_energy_eV_per_atom": -0.107, "structure_is_from": "OQMD"}, {"formula": "Cr", "share_of_atoms": 0.5}], "energy_above_that_mixture_meV_per_atom": 142}, "notes_on_the_results": {"notes": ["This is the lowest state found from 12 collinear starts. The list's distances and energies, per Cr, are from rougher runs with fewer k-points, on the structure relaxed from parallel spins. With the two compared states relaxed and with the full k-points, the lowest of them loses its moments."]}, "run_times": {"relaxation_and_ground_state": ["The learned potential PET-OMat, first guess at the structure, which DFT may not use (4 atoms): 11 s on 4 vCPUs (AMD EPYC).", "r²SCAN single point, 11 runs: from 3 s (4 atoms, 6×6×6 k-mesh, spin-polarised) to 38 s (8 atoms, 256 k-points, spin-polarised, light settings) on 4 vCPUs, summing to 2.6 min.", "r²SCAN relaxation, 5 runs (4 atoms): from 7 s (9×9×9 k-mesh, spin-polarised, 4 steps) to 8 s (9×9×9 k-mesh, spin-polarised, 6 steps) on 4 vCPUs (AMD EPYC), summing to 36 s.", "r²SCAN relaxation, 4 runs (spin-polarised): from 14 s (4 atoms, 16×16×16 k-mesh, 4 steps) to 24 s (8 atoms, 294 k-points, 7 steps) on 16 vCPUs (Intel Xeon), summing to 76 s.", "r²SCAN single point, 4 runs (spin-polarised, light settings): from 9 s (4 atoms, 8×8×8 k-mesh) to 63 s (8 atoms, 256 k-points) on 4 vCPUs, summing to 1.9 min.", "r²SCAN single point with band energies (4 atoms, 9×9×9 k-mesh, bands at 132 k-points): 12 s on 4 vCPUs (Intel Xeon).", "r²SCAN single point with density of states (4 atoms, 14×14×14 k-mesh): 18 s on 4 vCPUs (Intel Xeon).", "r²SCAN+SOC single point with density of states (4 atoms, 14×14×14 k-mesh): 9 s on 16 vCPUs (Intel Xeon).", "Together these used 46 vCPU-minutes."]}}